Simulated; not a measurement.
{"formula": "Ca(VO)2(PO4)2·4H2O", "space_group": "P1", "property": "band gap and magnetic moments under pressure", "method": {"name": "r²SCAN+U (U = 1 eV on V), from cells of slightly less and more volume with the shape and atoms relaxed, at 0 K", "program": "dft", "known_error": "In our tests of r²SCAN on nine mostly stiff crystals without moments, the gap's dE/d ln V was on average 1.0 eV from the measured one and its dE/dP 7 meV per GPa, though a soft crystal's error per GPa can be many times that, and those tests say nothing of a magnet's slopes."}, "notes": ["The remaining notes are on the crystal's structure and ground state.", "r²SCAN+U can choose the wrong magnetic order, or give one to a crystal that really has none.", "A U can give moments to a compound with one d electron that really has none, as it does the metal SrVO₃, and VO₂, whose ions really pair."], "caution": "Some of these results are doubtful; see the notes after them.", "values": {"gap_slope_with_pressure_meV_per_GPa": 11.3, "gap_slope_with_log_volume_eV": -0.9, "least_direct_gap_slope_with_log_volume_eV": -0.85, "log_moment_slope_with_log_volume": 0.15, "hydrostatic_bulk_modulus_GPa": 79.6}, "structure": {"cell": {"a": 6.343, "b": 6.34, "c": 6.6, "alpha": 72.9, "beta": 85.94, "gamma": 89.7}, "sites": [["Ca", "1a", -0.01, -0.0043, -0.0034], ["V", "1a", 0.206, 0.5335, 0.3622], ["V", "1a", 0.6956, 0.9661, 0.5416], ["H", "1a", 0.1087, 0.5596, 0.9425], ["H", "1a", 0.2989, 0.7265, 0.8581], ["H", "1a", 0.3391, 0.2174, 0.0672], ["H", "1a", 0.3481, 0.2858, 0.8155], ["H", "1a", 0.5467, 0.9977, 0.9304], ["H", "1a", 0.6056, 0.7549, 0.0399], ["H", "1a", 0.8198, 0.469, 0.827], ["H", "1a", 0.8355, 0.4012, 0.077], ["P", "1a", 0.1962, 0.0015, 0.4631], ["P", "1a", 0.6968, 0.5018, 0.4464], ["O", "1a", -0.0005, 0.9774, 0.6214], ["O", "1a", 0.1722, 0.8594, 0.3121], ["O", "1a", 0.2017, 0.6625, 0.9832], ["O", "1a", 0.1996, 0.4609, 0.6148], ["O", "1a", 0.2256, 0.2383, 0.3134], ["O", "1a", 0.346, 0.1603, 0.9438], ["O", "1a", 0.3846, 0.9281, 0.5984], ["O", "1a", 0.5178, 0.5759, 0.2946], ["O", "1a", 0.6527, 0.8838, 0.9197], ["O", "1a", 0.6681, 0.2613, 0.5815], ["O", "1a", 0.7057, 0.6364, 0.6066], ["O", "1a", 0.7401, 0.0263, 0.2884], ["O", "1a", 0.8971, 0.3783, 0.9462], ["O", "1a", 0.9004, 0.5401, 0.2961]], "relaxed_in": "r²SCAN+U (U = 1 eV on V)", "starting_structure": "a calculated one from the Materials Project"}, "ground_state": {"method": "r²SCAN+U", "program": "dft", "energy_above_hull_meV_per_atom": 0, "band_gap_eV": 2.07, "magnetic_order": "ferromagnetic", "kind_of_order_is_decided_in_this_method": false}, "notes_on_the_results": {"notes": ["With 2% less and more volume (steps of 0.02 in ln V), and the shape and atoms relaxed, in the same magnetic order, the pressure changes by +1.70 and −1.48 GPa, which is a bulk modulus of 79.6 GPa. Each 1% of volume changes a by 0.23%, b by 0.24% and c by 0.53%, and the angles too.", "The r²SCAN+U gap changes by +18 meV when squeezed and by −19 meV when stretched, so dE/d ln V is −0.90 eV and dE/dP is 11.3 meV per GPa.", "The least direct gap changes by +16 meV when squeezed and by −18 meV when stretched, so its dE/d ln V is −0.85 eV and its dE/dP is 10.7 meV per GPa.", "The integral of the spin density's size, which is 0.10 μB per atom, changes by −0.31% when squeezed and by +0.29% when stretched, so d ln m/d ln V is 0.15. The net moment doesn't change.", "A slope of under 1 eV in the volume is within the method's error, so even its sign is unsure.", "The remaining notes are on the crystal's structure and ground state.", "The magnetic order is undecided, since the lowest states are too close to rank with confidence."]}, "run_times": {"this_property": ["r²SCAN+U relaxation in a fixed cell, 11 runs (27 atoms, 150 k-points, spin-polarised): from 85 s (4 steps) to 3.2 min (7 steps) on 16 vCPUs, summing to 22 min.", "r²SCAN+U single point with band energies, 3 runs (27 atoms, 150 k-points, bands at 72 k-points, spin-polarised): 41 to 70 s each on 16 vCPUs, summing to 2.7 min.", "Together these used 6.5 vCPU-hours."]}}